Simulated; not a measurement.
{"material": "amorphous In₀.₆Si₀.₄O₁.₇ on GaN", "family": "amorphous insulators on GaN and silicon carbide", "design": {"channel": "GaN", "host": "In", "guest": "Si", "share": 0.4, "nitrogen": 0}, "what": "one cell of amorphous In₀.₆Si₀.₄O₁.₇", "formula": "In26O73Si17", "method": "Quenched from the melt with the learned potential PET-MAD, which also gave the vibrations, and relaxed with its cell in r²SCAN (our DFT code). The gap with vibrations is from one snapshot, so its difference from the gap at rest is noisy. A gap is at Γ. It passes over one filled level for every 20 anions, and up to as many empty ones that are spread over fewer than ten atoms. The optical permittivity is from r²SCAN in VASP.", "check_against_measurements": {"summary": "Barriers for holes were compared with 18 photoemission values from three groups, mostly of simple oxides on GaN. A change of insulator within one group's values was 0.63 eV off, against 1.03 eV for predicting no change, but among the metal oxides alone it was hardly better than predicting no change. Barriers for electrons failed the same check (1.6 eV off, no better than no change), and oxynitrides, the interface's own dipole and the other properties are unchecked.", "properties": {"barrier for holes": {"bar": "missed, with an error in a change of 0.63 eV, where 0.5 was allowed and predicting no change gives 1.03", "least_change_taken_as_resolved": "0.65 eV"}}, "failed": {"barrier for electrons": "an error in a change of 1.63 eV, against a bar of 0.50 and 1.60 for predicting no change"}}, "known_limit": "Against 12 measured cases on GaN and SiC, ten of this method's conduction edges were within about 0.8 eV, as often high as low. MgO's was about 3 eV too low, and that of an oxide of Al and Ti 1.5 eV too high. So a change in the barrier for electrons between insulators was no better than predicting none.", "caveats": ["By our own rule, a cell is partly crystallised if its cations' strongest Bragg peak is over half a perfect crystal's. Glassy ones have 0.15 to 0.4 of it, and some lie between.", "The hybrid's gaps of these glasses can miss those of real films by about 2 eV either way. Silica's is 9.9 eV against a measured 8.9 (Afanas'ev and Stesmans, 2000), and MgO's barriers on GaN are 2.3 eV for holes and 0.1 for electrons, against a measured 1.2 and 2.8 (Supardan and colleagues, 2019)."], "quench_ps": 13.8, "partly_crystallised": false, "density_g_cm3": 4.874, "optical_permittivity_zz": 3.287, "gap_ev": {"r2scan": 2.178, "hse06": 3.263, "dielectric_dependent_pbe0": 4.534, "dielectric_dependent_pbe0_with_vibrations": 4.209}, "cations": {"In": {"anions_around": 5.269, "median_bond_angstrom": 2.143}, "Si": {"anions_around": 4.0, "median_bond_angstrom": 1.632}}, "largest_force_left_ev_angstrom": 0.038, "structure_from_learned_potential": {"lattice_angstrom": [[11.704, 0.0, 0.0], [0.0, 11.704, 0.0], [0.0, 0.0, 11.704]], "sites_fractional": [["In", 0.3546, 0.2664, 0.8181], ["O", 0.8401, 0.8419, 0.6759], ["O", 0.1879, 0.3256, 0.865], ["O", 0.0276, 0.5778, 0.2676], ["O", 0.0182, 0.7649, 0.8776], ["O", 0.0474, 0.9216, 0.6785], ["In", 0.4222, 0.5889, 0.0237], ["In", 0.6628, 0.6986, 0.9891], ["O", 0.4941, 0.3565, 0.4326], ["Si", 0.6621, 0.6025, 0.2698], ["O", 0.0478, 0.5844, 0.0375], ["O", 0.5855, 0.0586, 0.6222], ["Si", 0.368, 0.3025, 0.0936], ["Si", 0.2793, 0.7124, 0.2381], ["O", 0.2763, 0.0492, 0.5704], ["O", 0.5687, 0.4935, 0.6434], ["O", 0.8031, 0.5831, 0.0044], ["Si", 0.3421, 0.9561, 0.2475], ["O", 0.572, 0.5483, 0.9379], ["O", 0.3274, 0.184, 0.3836], ["In", 0.5868, 0.9553, 0.1247], ["In", 0.9336, 0.6104, 0.8894], ["O", 0.8234, 0.2868, 0.127], ["O", 0.1704, 0.4036, 0.3061], ["In", 0.7092, 0.4518, 0.0731], ["In", 0.7213, 0.1841, 0.975], ["O", 0.6869, 0.1095, 0.8231], ["O", 0.2961, 0.2695, 0.6024], ["O", 0.827, 0.6435, 0.5011], ["O", 0.0279, 0.3588, 0.037], ["O", 0.8481, 0.9283, 0.2638], ["O", 0.9207, 0.1623, 0.9777], ["O", 0.2487, 0.2391, 0.1253], ["O", 0.7048, 0.0845, 0.119], ["In", 0.0518, 0.3288, 0.76], ["Si", 0.3051, 0.9271, 0.501], ["O", 0.1649, 0.7256, 0.1511], ["O", 0.7617, 0.417, 0.5226], ["O", 0.075, 0.6945, 0.6114], ["In", 0.1613, 0.2277, 0.2745], ["In", 0.8221, 0.8047, 0.418], ["O", 0.571, 0.5889, 0.3761], ["Si", 0.2632, 0.177, 0.5071], ["O", 0.9223, 0.9525, 0.0563], ["O", 0.3998, 0.428, 0.776], ["O", 0.724, 0.8397, 0.0955], ["Si", 0.7558, 0.7459, 0.7335], ["In", 0.1715, 0.0358, 0.7577], ["O", 0.8266, 0.627, 0.7404], ["O", 0.7565, 0.3909, 0.762], ["In", 0.5574, 0.8822, 0.6256], ["In", 0.494, 0.2088, 0.3289], ["In", 0.2022, 0.6193, 0.5062], ["Si", 0.4368, 0.8676, 0.9105], ["O", 0.6373, 0.3337, 0.9695], ["In", 0.4252, 0.4014, 0.5967], ["O", 0.0165, 0.5002, 0.7665], ["O", 0.5975, 0.6059, 0.1461], ["Si", 0.856, 0.8618, 0.1406], ["In", 0.583, 0.4266, 0.8107], ["In", 0.7807, 0.3395, 0.3612], ["O", 0.0629, 0.5061, 0.4799], ["In", 0.8353, 0.1073, 0.2396], ["O", 0.9229, 0.3191, 0.6273], ["O", 0.7447, 0.7074, 0.2906], ["O", 0.4736, 0.8722, 0.781], ["O", 0.9509, 0.3701, 0.3371], ["O", 0.2298, 0.7095, 0.3627], ["O", 0.722, 0.4718, 0.2556], ["O", 0.3148, 0.095, 0.8275], ["O", 0.362, 0.8219, 0.2113], ["O", 0.4859, 0.7604, 0.988], ["O", 0.9866, 0.8568, 0.4693], ["O", 0.5256, 0.2511, 0.7375], ["O", 0.295, 0.8776, 0.9235], ["O", 0.7192, 0.7923, 0.8548], ["Si", 0.0706, 0.8279, 0.5707], ["O", 0.8655, 0.1615, 0.4082], ["Si", 0.9085, 0.9558, 0.705], ["Si", 0.0508, 0.4621, 0.3455], ["Si", 0.6225, 0.1573, 0.7133], ["O", 0.9059, 0.9991, 0.8339], ["O", 0.69, 0.9078, 0.4766], ["O", 0.2075, 0.8438, 0.5537], ["Si", 0.9699, 0.0293, 0.9521], ["O", 0.4143, 0.2182, 0.9933], ["O", 0.3545, 0.5984, 0.2055], ["O", 0.1061, 0.0292, 0.9319], ["O", 0.0052, 0.1747, 0.1869], ["O", 0.4748, 0.9787, 0.9916], ["O", 0.4703, 0.0188, 0.2489], ["O", 0.2782, 0.9569, 0.3698], ["O", 0.9382, 0.7506, 0.1494], ["O", 0.7145, 0.2215, 0.62], ["In", 0.1716, 0.4568, 0.9837], ["In", 0.7228, 0.0768, 0.4939], ["O", 0.4512, 0.3292, 0.2029], ["O", 0.2646, 0.609, 0.9421], ["Si", 0.7841, 0.3424, 0.6394], ["O", 0.1323, 0.1818, 0.4501], ["In", 0.2988, 0.0665, 0.003], ["O", 0.8713, 0.0494, 0.6121], ["In", 0.9828, 0.1704, 0.541], ["In", 0.4186, 0.4851, 0.3346], ["Si", 0.9548, 0.2576, 0.084], ["In", 0.9435, 0.5661, 0.6099], ["O", 0.6485, 0.731, 0.645], ["O", 0.3434, 0.5261, 0.4949], ["O", 0.077, 0.1669, 0.6929], ["O", 0.3396, 0.4268, 0.0415], ["In", 0.6632, 0.5821, 0.5342], ["O", 0.4255, 0.8714, 0.5163], ["O", 0.6676, 0.187, 0.3482], ["Si", 0.0386, 0.6558, 0.1557], ["In", 0.1716, 0.7544, 0.948], ["O", 0.2543, 0.0157, 0.1619]]}, "structure_after_r2scan": {"lattice_angstrom": [[11.583, 0.348, -0.132], [0.348, 11.944, -0.058], [-0.132, -0.058, 11.415]], "sites_fractional": [["In", 0.3262, 0.2726, 0.7974], ["O", 0.8368, 0.8373, 0.6683], ["O", 0.1763, 0.3265, 0.8933], ["O", 0.0508, 0.5814, 0.2736], ["O", 0.0152, 0.7639, 0.8892], ["O", 0.0427, 0.9168, 0.6842], ["In", 0.4267, 0.6025, 0.036], ["In", 0.66, 0.6919, 0.982], ["O", 0.4801, 0.3428, 0.4388], ["Si", 0.6675, 0.5902, 0.2606], ["O", 0.0597, 0.5668, 0.0403], ["O", 0.5707, 0.0806, 0.6078], ["Si", 0.3833, 0.3256, 0.0896], ["Si", 0.2765, 0.7151, 0.243], ["O", 0.2736, 0.0457, 0.5744], ["O", 0.5715, 0.4858, 0.6451], ["O", 0.8015, 0.574, 0.9914], ["Si", 0.3286, 0.9525, 0.2427], ["O", 0.5453, 0.5804, 0.9051], ["O", 0.3205, 0.1758, 0.3844], ["In", 0.5673, 0.93, 0.1171], ["In", 0.9428, 0.6144, 0.8989], ["O", 0.8355, 0.2517, 0.1674], ["O", 0.2176, 0.4173, 0.3195], ["In", 0.7758, 0.4225, 0.0592], ["In", 0.6102, 0.1773, 0.9774], ["O", 0.6614, 0.1168, 0.8213], ["O", 0.301, 0.2619, 0.6074], ["O", 0.837, 0.6268, 0.5013], ["O", 0.9379, 0.3422, 0.9941], ["O", 0.8331, 0.9184, 0.2718], ["O", 0.9228, 0.1328, 0.9856], ["O", 0.2853, 0.2446, 0.1374], ["O", 0.6672, 0.0715, 0.1076], ["In", 0.0151, 0.3167, 0.8145], ["Si", 0.2983, 0.9268, 0.498], ["O", 0.1619, 0.7301, 0.1497], ["O", 0.7663, 0.407, 0.5119], ["O", 0.0886, 0.6968, 0.6281], ["In", 0.168, 0.2503, 0.2808], ["In", 0.8169, 0.7912, 0.4263], ["O", 0.582, 0.5579, 0.3669], ["Si", 0.2605, 0.1716, 0.5127], ["O", 0.91, 0.9361, 0.0671], ["O", 0.3437, 0.4417, 0.7667], ["O", 0.7179, 0.8256, 0.0975], ["Si", 0.7594, 0.7418, 0.7281], ["In", 0.174, 0.0176, 0.7776], ["O", 0.8402, 0.6265, 0.7393], ["O", 0.7664, 0.4022, 0.7638], ["In", 0.5647, 0.8926, 0.6096], ["In", 0.4841, 0.2048, 0.3275], ["In", 0.223, 0.6334, 0.5223], ["Si", 0.4384, 0.8908, 0.8942], ["O", 0.6452, 0.3455, 0.975], ["In", 0.4226, 0.4031, 0.6006], ["O", 0.0394, 0.4958, 0.7826], ["O", 0.5943, 0.6067, 0.1379], ["Si", 0.8475, 0.8479, 0.148], ["In", 0.5946, 0.4377, 0.8186], ["In", 0.8317, 0.3436, 0.3498], ["O", 0.0927, 0.513, 0.491], ["In", 0.7902, 0.0925, 0.2399], ["O", 0.9267, 0.3172, 0.6407], ["O", 0.7332, 0.6988, 0.2979], ["O", 0.4955, 0.8916, 0.7709], ["O", 0.0046, 0.3727, 0.3316], ["O", 0.228, 0.7158, 0.3699], ["O", 0.7543, 0.4713, 0.2392], ["O", 0.2986, 0.1132, 0.8426], ["O", 0.3561, 0.8187, 0.2137], ["O", 0.4912, 0.7971, 0.9942], ["O", 0.9839, 0.8405, 0.4705], ["O", 0.5139, 0.2756, 0.7377], ["O", 0.296, 0.8875, 0.8756], ["O", 0.7238, 0.7858, 0.8534], ["Si", 0.0719, 0.8243, 0.5767], ["O", 0.8656, 0.1723, 0.4086], ["Si", 0.9012, 0.9475, 0.7057], ["Si", 0.0903, 0.4737, 0.3534], ["Si", 0.6081, 0.173, 0.7054], ["O", 0.8826, 0.9825, 0.8379], ["O", 0.6916, 0.9127, 0.4813], ["O", 0.2082, 0.8462, 0.5592], ["Si", 0.9558, 0.0013, 0.9572], ["O", 0.4351, 0.2397, 0.9863], ["O", 0.356, 0.6027, 0.2106], ["O", 0.0933, 0.9785, 0.938], ["O", 0.0592, 0.1936, 0.156], ["O", 0.4653, 0.0043, 0.9775], ["O", 0.4546, 0.0099, 0.2416], ["O", 0.2597, 0.9589, 0.3652], ["O", 0.933, 0.7351, 0.1537], ["O", 0.7117, 0.2304, 0.6274], ["In", 0.2108, 0.4966, 0.8946], ["In", 0.7219, 0.0813, 0.4978], ["O", 0.4707, 0.3414, 0.2022], ["O", 0.2768, 0.6492, 0.9362], ["Si", 0.7854, 0.3446, 0.6392], ["O", 0.1272, 0.1914, 0.4618], ["In", 0.3068, 0.102, 0.0208], ["O", 0.8685, 0.0456, 0.6124], ["In", 0.985, 0.1653, 0.5601], ["In", 0.4167, 0.4777, 0.3345], ["Si", 0.9496, 0.2317, 0.0786], ["In", 0.966, 0.5657, 0.6181], ["O", 0.6522, 0.7278, 0.6336], ["O", 0.3672, 0.5425, 0.501], ["O", 0.0664, 0.1564, 0.7275], ["O", 0.3448, 0.444, 0.0324], ["In", 0.6676, 0.572, 0.5331], ["O", 0.424, 0.8712, 0.5058], ["O", 0.6513, 0.1508, 0.3446], ["Si", 0.0477, 0.6491, 0.1521], ["In", 0.1708, 0.7946, 0.9557], ["O", 0.2433, 0.0036, 0.1424]]}, "run_times": ["r²SCAN and HSE06 on the channel's crystal in our DFT code (4 atoms): 11 s on 16 vCPUs (Intel Xeon).", "melt, quench and vibrations of the glass with PET-MAD, 6 runs (116 atoms): 1,939 to 2,180 s each on 4 vCPUs (AMD EPYC).", "r²SCAN relaxation of the glass in our DFT code, 6 runs (116 atoms): 152 to 757 s each on 16 vCPUs (AMD EPYC, Intel Xeon).", "levels of the glass in our DFT code, once with HSE06 and twice with dielectric-dependent PBE0, 6 runs (116 atoms): 244 to 493 s each on 16 vCPUs (AMD EPYC, Intel Xeon).", "melt and quench of the insulator on the channel with PET-MAD, 10 runs (304 atoms): 893 to 2,188 s each on 16 vCPUs (AMD EPYC, Intel Xeon).", "r²SCAN relaxation of the stack in our DFT code, 10 runs (394 atoms): 337 to 1,380 s each on 16 vCPUs (AMD EPYC, Intel Xeon)."]}